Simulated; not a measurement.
{"formula": "YCrF6", "space_group": "Fm-3m", "property": "band gap", "method": {"name": "HSE06, without phonons or spin–orbit coupling", "program": "dft", "known_error": "In our tests on 44 magnetic insulators of 3d metals, HSE06 missed the measured gap, mostly an edge of absorption, by 0.7 eV on average, and was usually too wide."}, "notes": ["Whether the gap is direct is judged in the zone of the magnetic cell, which is twice as large as the crystal's primitive cell and folds its bands.", "Excitations within a partly filled d shell can absorb light far below this gap.", "The remaining notes are on the crystal's structure and ground state.", "r²SCAN+U can choose the wrong magnetic order, or give one to a crystal that really has none."], "structure": {"cell": {"a": 8.153}, "sites": [["Y", "4a", 0, 0, 0], ["Cr", "4b", 0.5, 0.5, 0.5], ["F", "24e", 0.266, 0, 0]], "relaxed_in": "r²SCAN+U (U = 1 eV on Cr)", "starting_structure": "a calculated one, made by putting other elements into a structure from the Materials Project or the Crystallography Open Database and relaxing it with the learned potential PET-OMat"}, "values": {"band_gap_eV": 5.77, "gap_type": "indirect", "least_direct_gap_eV": 5.81, "sizes_of_the_largest_moments_within_atomic_spheres_μB": {"Cr": 2.43}}, "ground_state": {"method": "r²SCAN+U", "program": "dft", "energy_above_hull_meV_per_atom": 47, "band_gap_eV": 4.0, "magnetic_order": "antiferromagnetic"}, "run_times": {"this_property": ["HSE06 single point with band energies (16 atoms, 32 k-points, bands at 3 k-points, spin-polarised): 50 s on 16 vCPUs (AMD EPYC)."]}}